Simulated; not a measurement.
{"material": "amorphous SiO₂/largely crystalline HfO₂ with an oxide layer of 50% Ca and 50% Ce, at 10.9×10¹⁴ cations/cm²", "family": "thinner and thicker dipole layers between amorphous silica and largely crystalline hafnia", "design": {"dopant": "Ca", "codopant": "Ce", "share": 50, "cations": 12}, "added_cations_1e14_per_cm2": {"Ca": 5.44, "Ce": 5.44}, "method": "Learned potentials made this structure. NEP89 quenched the two films, and PET-MAD relaxed them, and then, with every mass set to 25 u, melted the middle of the stack at 5000 K, held it at 3200 K for 4.5 ps, cooled it to 1400 K in 9 ps and then to 100 K, and relaxed it. r²SCAN at 500 eV (PAW, Γ point, dipole correction) then relaxed it for up to 12 steps, towards 0.12 eV/Å. Atoms tagged 0 stayed where the potentials put them, and those tagged 2 moved as one body. The undoped stacks' and crystalline oxides' values were calculated beforehand in the DFT code, with the same PAW files. A threshold shift is the vacuum step of a blank, which is the same stack with a layer of HfO₂, less this stack's. The blank's layer has as many cations as this one. What HSE06 adds to the blank is taken from a blank with eight. No cell was tested for whether bonds still join the silica to the hafnia.", "check_against_measurements": "At this dose the method failed its check. With La, Al and Y, mean shifts from the blank were 0.37 V off, where predicting no shift gives 0.29, though the three came out in the measured order. From the stack with no layer, which wasn't the check's zero, they were 0.20 V off. The measured values were interpolated or scaled from other doses, and the other elements and quantities are unchecked at this one. No measured shift was compared for Ca. No measured shift was compared for Ce.", "limits": "There is no silicon channel, gate metal or fixed charge, and the layer was put at the interface by hand. The potentials have no explicit long-range electrostatics. PET-MAD's energies favour large dipoles more than r²SCAN's do, so it probably exaggerates differences between layers. The slab's free faces can set its gap. The melt's height is fixed by an assumed volume for each oxide, which the added thickness mostly repeats.", "note": "This is one small glass. Its step scatters from glass to glass by 0.6 to 1.2 V, depending on the layer, so only the mean of many is a prediction. A state's shares are as the DFT code divides it among the atoms, and another division would give other shares.", "zero_of_the_shifts": "The blank only adds HfO₂ to HfO₂, which should shift nothing, yet its vacuum step lies 0.41 ± 0.05 V from that of the stack with no layer, for an unknown cause. So the zero of these shifts is unsure by about that much, and those from the blank were mostly more negative than the measured ones.", "threshold_shift_of_all_cells_V": {"mean": -0.842, "standard_error": 0.06, "cells": 122, "mean_from_the_stack_with_no_layer": -0.416}, "r2SCAN": {"vacuum_step_hafnia_less_silica_eV": -0.234, "slab_gap_eV": 1.774, "highest_filled_state_shares": {"Si": 0.0, "O": 0.95, "Hf": 0.04, "Ce": 0.0, "Ca": 0.0}, "lowest_empty_state_shares": {"Si": 0.0, "O": 0.04, "Hf": 0.0, "Ce": 0.95, "Ca": 0.0}, "threshold_shift_V": -1.269, "largest_force_left_eV_per_angstrom": 0.308, "dopants": {"Ca": {"effective_coordination_number": 4.55, "oxygen_bond_angstrom": 2.327, "share_of_its_oxygens_on_Si": 0.64, "share_of_its_oxygens_on_Hf": 0.2}, "Ce": {"effective_coordination_number": 5.3, "oxygen_bond_angstrom": 2.237, "share_of_its_oxygens_on_Si": 0.27, "share_of_its_oxygens_on_Hf": 0.62}}, "Si_O_Si_bridges": 41, "oxygens_on_one_Si": 14, "O_O_bonds": 0}, "structure_from_the_learned_potentials": {"cell_angstrom": [10.5, 10.5, 30.0], "elements": "Si O O Si O O Si O O O O O O O O O O O Si Si O Si O O O O Si Si O O Si O O Si Si O Si O Si Si O O O O Si Si O O O O O O O Si Si O O O Si Si Si O O Si O O O Si O O O Si O O O O Hf O O O O Hf O O O O Hf O O O O O O Hf O Hf O O Hf O O O O Hf Hf Hf Hf Hf O Hf Hf Hf Hf O Hf Hf Hf O Hf O O O O Hf O Hf O O O O O O O O O O Hf O O Hf O Hf O O Ce O O O Ce O O Ca O Ca Ce Ce Ce O Ca O O O O O O O O Ce Ca O O Ca O Ca", "tags": "001001101000110110010000100110111011001001111000011011011100100101110101111211211112112222121222212212221121211121221122111221112212122211222112111111111111111111111111111111", "positions_angstrom": [[9.808, 4.388, 5.884], [6.827, 3.411, 7.678], [9.708, 6.29, 11.955], [0.954, 9.727, 6.332], [6.502, 7.398, 5.336], [3.056, 4.481, 10.591], [2.909, 4.439, 8.974], [2.878, 5.903, 8.24], [8.403, 7.305, 9.716], [0.759, 0.532, 5.346], [5.803, 4.938, 5.888], [9.678, 7.114, 7.34], [4.522, 6.478, 14.189], [5.756, 1.82, 9.658], [9.866, 4.404, 7.499], [3.013, 8.418, 8.996], [10.383, 0.226, 12.012], [4.779, 7.23, 7.173], [6.358, 0.833, 6.32], [9.556, 9.882, 10.869], [8.28, 4.0, 5.49], [10.03, 7.358, 5.776], [0.396, 3.266, 5.391], [7.738, 0.859, 7.218], [7.311, 3.495, 12.421], [0.888, 8.255, 5.65], [6.811, 3.658, 6.082], [9.884, 6.949, 10.54], [3.069, 8.313, 11.799], [4.859, 0.7, 7.036], [10.484, 4.358, 9.005], [6.889, 5.57, 14.836], [1.186, 0.827, 14.356], [3.263, 0.778, 7.47], [5.797, 3.328, 8.944], [4.856, 7.314, 9.909], [3.914, 7.117, 8.516], [10.159, 9.804, 7.354], [9.488, 9.221, 15.797], [6.037, 6.415, 6.531], [4.265, 3.652, 8.497], [6.242, 4.332, 10.135], [6.352, 5.994, 12.222], [1.494, 3.761, 8.702], [6.096, 6.53, 13.806], [0.844, 1.93, 6.196], [7.196, 6.24, 7.69], [6.655, 10.052, 5.339], [10.175, 5.834, 5.21], [3.757, 1.863, 11.421], [0.18, 5.918, 9.548], [2.39, 1.992, 6.759], [6.464, 8.11, 13.633], [4.407, 1.012, 10.194], [7.415, 8.677, 5.733], [10.394, 8.527, 10.539], [9.766, 3.53, 10.184], [3.257, 0.968, 9.063], [9.21, 0.554, 7.865], [8.287, 7.394, 8.108], [10.243, 0.804, 13.594], [6.299, 2.237, 5.475], [8.869, 8.301, 5.088], [3.775, 8.568, 10.447], [10.222, 1.77, 7.396], [2.184, 3.385, 12.875], [8.048, 9.854, 11.377], [6.205, 4.434, 11.774], [7.6, 8.695, 7.375], [9.304, 0.399, 9.501], [2.43, 9.941, 7.0], [3.355, 3.46, 11.821], [1.047, 3.106, 19.1], [0.909, 8.277, 19.129], [4.509, 3.133, 19.109], [6.219, 9.099, 24.9], [7.615, 6.67, 17.307], [9.562, 5.883, 17.242], [2.721, 9.101, 24.902], [7.967, 0.278, 19.361], [9.629, 8.174, 20.873], [9.692, 9.638, 19.385], [3.001, 1.587, 16.394], [4.466, 6.696, 22.898], [6.082, 10.188, 17.393], [2.705, 5.561, 21.23], [4.464, 2.698, 24.474], [9.717, 6.66, 24.859], [0.968, 9.42, 23.089], [2.718, 3.846, 24.912], [9.531, 2.238, 13.337], [6.215, 1.405, 24.845], [7.866, 8.21, 18.854], [2.718, 0.036, 23.369], [0.96, 1.45, 22.889], [6.22, 0.036, 23.372], [4.464, 1.445, 22.888], [5.779, 7.433, 16.676], [9.719, 0.04, 23.375], [9.719, 9.103, 24.907], [9.707, 5.626, 21.211], [4.469, 9.418, 23.083], [7.968, 1.449, 22.893], [4.469, 7.952, 24.479], [2.749, 9.501, 19.546], [7.938, 1.728, 20.755], [0.965, 2.698, 24.479], [2.758, 4.364, 19.486], [6.212, 3.847, 24.902], [0.902, 7.0, 20.822], [7.949, 7.028, 20.807], [0.986, 1.713, 20.714], [7.97, 7.952, 24.479], [6.226, 5.579, 21.253], [6.216, 5.286, 23.378], [2.716, 5.287, 23.384], [4.477, 7.006, 20.807], [7.836, 3.076, 19.101], [0.968, 7.954, 24.484], [9.716, 1.407, 24.849], [6.38, 4.907, 17.447], [6.2, 2.855, 21.001], [2.663, 8.082, 21.022], [9.718, 5.29, 23.385], [7.971, 6.698, 22.897], [4.458, 1.744, 20.792], [9.71, 2.804, 20.907], [6.278, 8.134, 20.972], [7.968, 4.172, 23.092], [7.972, 9.421, 23.086], [2.683, 0.302, 21.214], [2.718, 6.659, 24.855], [7.83, 5.733, 19.265], [2.714, 1.405, 24.84], [0.967, 4.173, 23.097], [6.221, 6.656, 24.849], [6.175, 9.601, 19.42], [4.396, 0.447, 19.246], [4.463, 4.169, 23.087], [7.966, 2.7, 24.479], [9.715, 3.849, 24.911], [6.18, 4.376, 19.529], [5.778, 1.113, 14.914], [0.964, 6.701, 22.901], [5.914, 9.355, 15.522], [4.739, 3.457, 15.48], [1.049, 5.698, 19.289], [2.712, 4.95, 17.505], [1.485, 0.129, 16.602], [2.527, 6.737, 15.735], [9.277, 10.325, 14.566], [10.481, 4.171, 12.362], [4.749, 9.949, 10.551], [6.734, 8.139, 11.334], [1.202, 6.778, 17.181], [3.705, 1.565, 14.391], [4.495, 5.47, 16.275], [3.738, 9.946, 14.73], [8.398, 1.963, 11.223], [4.494, 5.657, 19.339], [8.213, 8.258, 15.97], [2.634, 9.253, 17.458], [6.165, 0.313, 21.183], [1.009, 0.346, 19.142], [2.73, 2.837, 20.96], [9.806, 0.299, 21.156], [4.789, 3.933, 12.427], [9.7, 4.303, 19.238], [5.031, 1.762, 17.366], [9.749, 10.024, 17.23], [0.466, 8.543, 15.584], [6.925, 3.276, 14.679], [4.47, 8.409, 19.298], [2.709, 8.051, 13.933]]}, "structure_after_r2SCAN": {"cell_angstrom": [10.5, 10.5, 30.0], "elements": "Si O O Si O O Si O O O O O O O O O O O Si Si O Si O O O O Si Si O O Si O O Si Si O Si O Si Si O O O O Si Si O O O O O O O Si Si O O O Si Si Si O O Si O O O Si O O O Si O O O O Hf O O O O Hf O O O O Hf O O O O O O Hf O Hf O O Hf O O O O Hf Hf Hf Hf Hf O Hf Hf Hf Hf O Hf Hf Hf O Hf O O O O Hf O Hf O O O O O O O O O O Hf O O Hf O Hf O O Ce O O O Ce O O Ca O Ca Ce Ce Ce O Ca O O O O O O O O Ce Ca O O Ca O Ca", "tags": "001001101000110110010000100110111011001001111000011011011100100101110101111211211112112222121222212212221121211121221122111221112212122211222112111111111111111111111111111111", "positions_angstrom": [[9.808, 4.388, 5.884], [6.827, 3.411, 7.678], [9.791, 6.376, 11.928], [0.954, 9.727, 6.332], [6.502, 7.398, 5.336], [3.037, 4.552, 10.557], [2.908, 4.442, 8.949], [2.878, 5.903, 8.24], [8.422, 7.305, 9.708], [0.759, 0.532, 5.346], [5.803, 4.938, 5.888], [9.678, 7.114, 7.34], [4.558, 6.433, 14.003], [5.753, 1.817, 9.637], [9.866, 4.404, 7.499], [3.008, 8.424, 8.962], [10.527, 0.249, 11.865], [4.779, 7.23, 7.173], [6.358, 0.833, 6.32], [9.611, 9.907, 10.811], [8.28, 4.0, 5.49], [10.03, 7.358, 5.776], [0.396, 3.266, 5.391], [7.738, 0.859, 7.218], [7.376, 3.565, 12.414], [0.888, 8.255, 5.65], [6.811, 3.658, 6.082], [9.933, 6.989, 10.496], [2.945, 8.392, 11.756], [4.859, 0.7, 7.036], [10.507, 4.383, 8.989], [7.09, 5.849, 14.687], [1.329, 0.823, 14.17], [3.263, 0.778, 7.47], [5.8, 3.326, 8.933], [4.815, 7.324, 9.929], [3.914, 7.117, 8.516], [10.159, 9.804, 7.354], [9.48, 9.316, 15.508], [6.037, 6.415, 6.531], [4.265, 3.652, 8.497], [6.314, 4.339, 10.075], [6.442, 6.052, 12.106], [1.502, 3.753, 8.674], [6.11, 6.652, 13.655], [0.844, 1.93, 6.196], [7.196, 6.24, 7.69], [6.655, 10.052, 5.339], [10.175, 5.834, 5.21], [3.757, 1.929, 11.376], [0.212, 5.941, 9.51], [2.39, 1.992, 6.759], [6.399, 8.224, 13.408], [4.396, 1.029, 10.18], [7.415, 8.677, 5.733], [10.43, 8.56, 10.418], [9.796, 3.577, 10.178], [3.243, 0.974, 9.057], [9.21, 0.554, 7.865], [8.287, 7.394, 8.108], [10.395, 0.878, 13.404], [6.299, 2.237, 5.475], [8.869, 8.301, 5.088], [3.721, 8.59, 10.438], [10.222, 1.77, 7.396], [2.268, 3.48, 12.857], [8.14, 9.868, 11.404], [6.294, 4.487, 11.706], [7.6, 8.695, 7.375], [9.283, 0.426, 9.483], [2.43, 9.941, 7.0], [3.402, 3.549, 11.766], [0.89, 3.26, 18.701], [0.759, 8.468, 18.773], [4.351, 3.352, 18.754], [6.063, 9.333, 24.54], [7.499, 6.628, 16.713], [9.523, 5.957, 16.878], [2.565, 9.336, 24.542], [7.836, 0.57, 18.994], [9.526, 8.379, 20.62], [9.489, 9.805, 19.12], [2.963, 1.798, 16.227], [4.31, 6.93, 22.537], [5.984, 10.32, 17.148], [2.605, 5.768, 20.847], [4.308, 2.932, 24.114], [9.561, 6.894, 24.499], [0.812, 9.655, 22.728], [2.562, 4.081, 24.551], [9.755, 2.334, 13.155], [6.059, 1.639, 24.484], [7.8, 8.542, 18.712], [2.562, 0.27, 23.008], [0.804, 1.684, 22.529], [6.064, 0.27, 23.012], [4.308, 1.68, 22.528], [5.757, 7.548, 16.387], [9.563, 0.274, 23.014], [9.563, 9.338, 24.546], [9.514, 5.834, 20.81], [4.313, 9.653, 22.723], [7.812, 1.683, 22.532], [4.313, 8.186, 24.118], [2.638, 9.74, 19.215], [7.801, 1.961, 20.42], [0.809, 2.932, 24.119], [2.59, 4.542, 19.117], [6.056, 4.081, 24.541], [0.768, 7.223, 20.476], [7.8, 7.235, 20.419], [0.818, 1.944, 20.396], [7.814, 8.187, 24.119], [6.064, 5.781, 20.85], [6.06, 5.521, 23.018], [2.56, 5.522, 23.024], [4.318, 7.187, 20.418], [7.707, 3.31, 18.77], [0.812, 8.188, 24.124], [9.56, 1.642, 24.489], [6.294, 4.867, 16.985], [6.044, 3.086, 20.633], [2.521, 8.296, 20.661], [9.562, 5.524, 23.025], [7.815, 6.932, 22.536], [4.302, 1.972, 20.457], [9.572, 3.048, 20.564], [6.1, 8.314, 20.658], [7.812, 4.406, 22.731], [7.816, 9.655, 22.726], [2.535, 0.536, 20.863], [2.562, 6.893, 24.495], [7.627, 5.995, 18.789], [2.558, 1.639, 24.479], [0.811, 4.408, 22.736], [6.065, 6.891, 24.489], [6.08, 9.776, 19.15], [4.26, 0.662, 18.938], [4.307, 4.404, 22.726], [7.81, 2.935, 24.118], [9.559, 4.083, 24.551], [6.042, 4.572, 19.154], [5.906, 1.389, 14.854], [0.808, 6.935, 22.541], [5.985, 9.597, 15.244], [4.573, 3.625, 15.165], [0.916, 5.894, 18.962], [2.414, 5.088, 17.088], [1.218, 0.728, 16.582], [2.658, 7.197, 15.706], [9.34, 10.494, 14.351], [10.577, 4.292, 12.323], [4.734, 9.961, 10.531], [6.727, 8.236, 11.206], [1.048, 7.002, 16.897], [3.75, 1.792, 14.233], [4.28, 5.671, 16.105], [4.007, 10.15, 14.377], [8.474, 2.037, 11.231], [4.332, 5.868, 18.851], [8.189, 8.382, 15.656], [2.392, 9.736, 17.134], [6.04, 0.539, 20.846], [0.825, 0.563, 18.867], [2.56, 3.071, 20.601], [9.618, 0.534, 20.835], [4.858, 3.992, 12.307], [9.554, 4.535, 18.9], [5.041, 1.911, 17.14], [9.672, 10.102, 16.954], [0.382, 8.542, 15.237], [6.813, 3.516, 14.725], [4.326, 8.622, 18.94], [2.484, 8.554, 13.926]]}, "run_times": ["melt and quench of 2 cells with the learned potential PET-MAD, 64 runs (174 atoms): 2,897 to 6,172 s each on 4 vCPUs (AMD EPYC, Intel Xeon).", "r²SCAN relaxation, 128 runs (174 atoms): 492 to 6,508 s each on 16 vCPUs (AMD EPYC, Intel Xeon).", "HSE06 single point, 3 runs (174 atoms): 1,021 to 1,399 s each on 16 vCPUs (Intel Xeon)."]}